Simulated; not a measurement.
{"formula": "BaAg2SnSe2S2", "space_group": "C2", "property": "Seebeck coefficient against doping and temperature", "of": {"carriers": "holes"}, "method": {"name": "Boltzmann equation at a constant relaxation time, on r²SCAN's bands with spin–orbit coupling and without rVV10", "program": "The DFT code and BoltzTraP2 26.3.1", "known_error": "In our tests on 18 doped crystals with gaps under 1 eV in r²SCAN, it missed 76 measured coefficients by 24 μV/K in the median, and nine in ten by under 100."}, "notes": ["BoltzTraP2 interpolated the bands from 200 k-points that symmetry leaves distinct, and misses further points near the edges by about 1 meV.", "The undoped values hang on the gap, and the coefficient above all on the assumption that electrons and holes have the same relaxation time. At 300 and 600 K they hold only for a perfect crystal, since a real one's defects can outnumber so few carriers. At 300 K the coefficient can be tens of μV/K off, since the sums count no state over 18 kT from the Fermi level.", "Each mass is that of one parabolic band with as many holes and the same conductivity or Seebeck coefficient. Those are of the holes alone, and count the undoped crystal's own among them.", "The values without an axis are for grains of all orientations side by side. In so low a symmetry the axes are the conductivity's principal ones, which are found anew at each doping and temperature.", "While one sign of carrier conducts, the coefficient depends on how the relaxation time changes with energy, and not on its length. The second set of values has scattering in proportion to the density of states, which in doped crystals missed measurements by more, nearly always falling short, and sometimes had the wrong sign.", "The highest power factor is sought among the dopings of 10¹⁷ to 10²¹ per cm³ that give the coefficient the carriers' own sign, and leave the Fermi level within 0.5 eV of the gap.", "Doping only moves the Fermi level in the static crystal's bands, which is crude at 10²¹ per cm³. Phonon drag and polarons are left out, and whether the crystal can be so doped or so heated isn't calculated.", "The remaining notes are on the crystal's structure and ground state.", "r²SCAN+rVV10 puts Cu's and Ag's filled d levels too high, so such a compound's gap is typically 0.6 to 1.1 eV too narrow, and can close."], "caution": "Some of these results are doubtful; see the notes after them.", "structure": {"cell": {"a": 9.968, "b": 8.215, "c": 7.001, "beta": 132.87}, "sites": [["Ag", "2a", 0, 0, 0], ["Ag", "2a", 0, 0.3648, 0], ["Ba", "2b", 0, 0.6959, 0.5], ["Sn", "2b", 0, 0.2025, 0.5], ["Se", "4c", 0.2031, 0.0254, 0.9035], ["S", "4c", 0.1897, 0.369, 0.4825]], "relaxed_in": "r²SCAN+rVV10", "starting_structure": "a calculated one from the Open Quantum Materials Database"}, "values": {"net_doping_per_cm3": [1e+18, 1e+19, 1e+20, 1e+21], "seebeck_coefficient_microvolt_per_K": {"300 K": [392, 203, 65, null], "600 K": [480, 290, 119, null], "900 K": [256, 338, 162, null]}, "seebeck_coefficient_with_scattering_by_density_of_states_microvolt_per_K": {"300 K": [341, 158, 37, null], "600 K": [424, 237, 76, null], "900 K": [117, 278, 110, null]}, "seebeck_coefficient_by_axis_microvolt_per_K": {"best conducting": {"300 K": [393, 203, 65, null], "600 K": [482, 290, 119, null], "900 K": [274, 339, 162, null]}, "second": {"300 K": [392, 203, 64, null], "600 K": [479, 289, 119, null], "900 K": [251, 336, 162, null]}, "third": {"300 K": [392, 203, 65, null], "600 K": [480, 290, 120, null], "900 K": [221, 338, 164, null]}}, "conductivity_over_relaxation_time_1e18_per_ohm_m_s": {"300 K": [0.064, 0.63, 5.8, null], "600 K": [0.06, 0.6, 5.6, null], "900 K": [0.098, 0.57, 5.3, null]}, "conductivity_over_relaxation_time_by_axis_1e18_per_ohm_m_s": {"best conducting": {"300 K": [0.087, 0.87, 8.0, null], "600 K": [0.083, 0.82, 7.7, null], "900 K": [0.13, 0.78, 7.3, null]}, "second": {"300 K": [0.069, 0.68, 6.2, null], "600 K": [0.065, 0.64, 6.0, null], "900 K": [0.11, 0.61, 5.7, null]}, "third": {"300 K": [0.035, 0.35, 3.2, null], "600 K": [0.033, 0.33, 3.1, null], "900 K": [0.056, 0.31, 2.9, null]}}, "undoped_seebeck_coefficient_microvolt_per_K": {"300 K": -208, "600 K": -98, "900 K": -40}, "undoped_seebeck_coefficient_with_scattering_by_density_of_states_microvolt_per_K": {"300 K": -505, "600 K": -262, "900 K": -153}, "undoped_seebeck_coefficient_by_axis_microvolt_per_K": {"best conducting": {"300 K": -281, "600 K": -148, "900 K": -79}, "second": {"300 K": -71, "600 K": -7, "900 K": 37}, "third": {"300 K": -290, "600 K": -149, "900 K": -88}}, "undoped_conductivity_over_relaxation_time_1e18_per_ohm_m_s": {"300 K": 5.7e-06, "600 K": 0.0064, "900 K": 0.083}, "undoped_conductivity_over_relaxation_time_by_axis_1e18_per_ohm_m_s": {"best conducting": {"300 K": 7.5e-06, "600 K": 0.0085, "900 K": 0.11}, "second": {"300 K": 6.1e-06, "600 K": 0.0068, "900 K": 0.088}, "third": {"300 K": 3.4e-06, "600 K": 0.0038, "900 K": 0.05}}, "undoped_carriers_of_each_sign_per_cm3": {"300 K": 36000000000000.0, "600 K": 4.4e+16, "900 K": 6.6e+17}, "fermi_level_below_the_valence_band_top_eV": {"300 K": [-0.05, 0.02, 0.16, null], "600 K": [-0.16, -0.04, 0.14, null], "900 K": [-0.27, -0.11, 0.11, null]}, "conductivity_mass_in_electron_masses": {"300 K": [0.44, 0.45, 0.49, null], "600 K": [0.47, 0.47, 0.51, null], "900 K": [0.5, 0.5, 0.53, null]}, "seebeck_mass_in_electron_masses": {"300 K": [0.46, 0.46, 0.48, null], "600 K": [0.47, 0.47, 0.48, null], "900 K": [0.48, 0.48, 0.49, null]}, "highest_power_factor_over_relaxation_time_1e10_W_per_m_K2_s": {"300 K": 2.9, "600 K": 8.0, "900 K": 14}, "doping_at_that_power_factor_per_cm3": {"300 K": 3e+19, "600 K": 8e+19, "900 K": 1e+20}, "seebeck_coefficient_at_that_power_factor_microvolt_per_K": {"300 K": 130, "600 K": 136, "900 K": 137}, "gap_of_these_bands_eV": 0.62}, "ground_state": {"method": "r²SCAN+rVV10", "program": "dft", "energy_above_hull_meV_per_atom": 6, "magnetic_order": "none"}, "notes_on_the_results": {"notes": ["The undoped crystal's own electrons and holes change the coefficient by 10 μV/K or more up to 10¹⁸ per cm³ at 900 K, and the second set's often at heavier doping and lower temperature too. Those values hang on the gap, and on giving electrons and holes the same relaxation time. r²SCAN usually makes a gap too narrow. HSE06 gives these bands a gap of 1.14 eV.", "The bands have a gap of 0.62 eV, against a gap of 0.62 eV without spin–orbit coupling.", "Within 0.3 eV of their top, the valence bands have maxima at the zone-boundary point k = (0, 1, 0) (one valley). Here k is in the reciprocal axes of the conventional cell. Valleys with a barrier of under 15 meV between them count as one.", "A null Seebeck coefficient at one doping is where the Fermi level would lie over 0.5 eV beyond the gap, which wasn't calculated."]}, "run_times": {"this_property": ["r²SCAN single point, 2 runs (8 atoms): 19 s (60 k-points) and 40 s (192 k-points) on 4 vCPUs (AMD EPYC).", "r²SCAN single point with band energies (8 atoms, 5×5×5 k-mesh, bands at 185 k-points): 26 s on 16 vCPUs (AMD EPYC).", "r²SCAN single point with band energies (8 atoms, 5×5×5 k-mesh, bands at 10 k-points): 33 s on 4 vCPUs (AMD EPYC).", "r²SCAN+SOC single point with band energies, 3 runs (8 atoms, 100 k-points): from 35 s (bands at 60 k-points) to 63 s (bands at 81 k-points) on 16 vCPUs (Intel Xeon), summing to 2.6 min.", "BoltzTraP2, band interpolation and Boltzmann transport (8 atoms, 4 bands, 200 irreducible k-points): 4 s on 4 vCPUs (AMD EPYC).", "BoltzTraP2, band interpolation and search for valleys (8 atoms, 4 bands, 200 irreducible k-points): 3 s on 4 vCPUs (AMD EPYC).", "Together these used 55 vCPU-minutes."]}}